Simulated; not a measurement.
{"step": "CpH* → (Cp)* + H*", "abbreviations": {"CpH": "cyclopentadiene, C5H6", "Cp": "cyclopentadienyl, C5H5"}, "face": "hexagonal MoSi₂(10-11)", "about": "Part of a network of reactions for the thermal atomic layer deposition of MoSi2 on itself. The slab was cut from the crystal at rev-vdW-DF2's lattice (a = 4.612, c = 6.600 Å), and is 6.8 Å thick, with its lowest 45% of atoms held and Si outermost. In rev-vdW-DF2 it had the lowest surface energy, by only 0.7%, of 24 endings of 6 low-index faces that aren't polar, each in its smallest cell, at chemical potentials midway between those of the film's equilibria with its two neighbouring solids. In rev-vdW-DF2's tests of this slab with Cl, CO and an adatom, a finer k-mesh than the energies' moved an energy of adsorption by up to 0.02 eV (1.5%), a wider cell (where the site was the same) by 0.02 eV (1.3%), and more held layers by 0.03 eV (2.0%), where the percentages are of those energies' mean size. The solid MoSi2 of a cycle's reactions is the usual form, against which this one's static energy is +0.028 eV an atom in rev-vdW-DF2. The film is taken to be this form of the crystal, though it may grow in another, or be amorphous.", "method": "Plane-wave PAW DFT in our DFT code. rev-vdW-DF2 made the structures and vibrations, from starts that learned potentials proposed, and r²SCAN+rVV10, optB88-vdW and RPBE are single points on those structures. optB88-vdW is close kin to rev-vdW-DF2, so their agreement shows little, and RPBE has no dispersion, so it binds large fragments too weakly. A star marks what is adsorbed. Each fragment is alone in its cell on a clean face, where a film that grows is crowded and rough. Energies are electronic, with no zero-point energy unless they say so. The slab is Mo18Si42, with its lowest 27 atoms held, in a cell of 1.07 nm² by 22.5 Å, with a dipole correction. Its k-mesh is 2×2 shifted for structures and 3×3 for energies, which are extrapolated from a Gaussian smearing of 0.2 eV. Each energy had a search for lower electronic states. rev-vdW-DF2's also tested for a magnet, and the other methods have spin only where it found one. Wavenumbers are with the slab held still, so by the reduced mass the stretch of a bond to one of its atoms is too low, by up to about half where that atom is much the lighter. Reactants and products are each at their lowest found, and apart, from runs that aren't among those timed here. Free molecules and solids were relaxed in rev-vdW-DF2 too, in cells and meshes of their own, and each method has one cutoff for them and the slab. Atoms count as bonded within 1.22 times the sum of their covalent radii plus 0.1 Å, and hollows of different stacking aren't told apart.", "search": "The learned potential PET-MAD began 18 scans and 40 guesses with the bonds half made, and refined the lowest, which it also tried at 24 other places. Another learned potential climbed from 32 copies of the lowest tops. DFT tried 3 of the lowest paths, and a lower one may exist. Moves between sites and conformers are taken to be faster than the step. One calculator jumped between all these structures, which is the likely cause of any warning on its trajectory's energy.", "known_errors": ["Against 15 barriers of small molecules on Ru, Rh, Ir and NiAl, derived from measurements (three are those of functionals that match molecular beams, one of them RPBE), the mean absolute error was 0.41 eV (46% of the mean size) in rev-vdW-DF2, 0.50 (55%) in r²SCAN+rVV10, 0.35 (39%) in optB88-vdW and 0.16 (18%) in RPBE. On average rev-vdW-DF2 put the 7 from the gas 0.56 eV (77%) too low, the 5 splittings on the surface 0.29 eV (31%) too low and the 3 recombinations 0.28 eV (22%) too high. In rev-vdW-DF2, 29 differences between them of over 0.2 eV (0.87 on average) were 58% off, and 86% had the right sign. So rev-vdW-DF2 missed our pass mark (0.2 eV and 25%, with differences under 50% off and 85% right in sign). RPBE met it. Trends between faces are barely tested. No measured case had a halogen, a precursor or a large ligand, or was on Mo or a silicide.", "A random 162 steps were searched again on PET-MAD alone, about three times as hard and from another seed. In rev-vdW-DF2 its top was over 0.1 eV lower (about 14% of a typical barrier) in 24, and that much higher in 11. Only 10 of the lower ones were converged saddles that lead to the products, and those were at most 0.5 eV lower.", "As a test of the program alone, VASP made r²SCAN+rVV10 single points on the same structures for 1099 steps of smaller fragments without spin. Its barriers differed from our DFT code's by a mean 0.004 eV (0.6% of their mean size), and by at most 0.03."], "outcome": "The top is a saddle that was converged on DFT's forces, with a negative curvature along its mode. DFT relaxations from its two sides gave the structures before and after it. Those could stop at 0.05 eV/Å, so either may be a shelf and no true minimum.", "top_above_the_reactants_eV": {"rev-vdW-DF2": 0.9, "r²SCAN+rVV10": 1.0, "optB88-vdW": 0.98, "RPBE": 1.07, "range": "0.17 eV, 17% of their mean size (0.10 eV without RPBE)"}, "top_above_the_free_molecule_eV": {"rev-vdW-DF2": -0.41, "r²SCAN+rVV10": -0.53, "optB88-vdW": -0.33, "RPBE": 0.66, "range": "1.19 eV, 247% of their mean size (0.20 eV without RPBE)", "signs": "differ, but only by RPBE's"}, "reaction_energy_eV": {"rev-vdW-DF2": 0.24, "r²SCAN+rVV10": 0.23, "optB88-vdW": 0.26, "RPBE": 0.34, "range": "0.11 eV, 41% of their mean size (0.03 eV without RPBE)", "signs": "agree"}, "rates": {"about": "By transition-state theory, at kT/h over the highest in free energy of the top and the two sides, with no tunnelling, diffusion or count of equivalent paths. Where two fragments meet, a constant is per site, and is to be multiplied by both coverages. The adsorbate's atoms vibrate harmonically on a rigid slab, with imaginary modes and those under 50 cm⁻¹ raised to that, which understates the entropy of what is loosely bound.", "°C": [200, 300, 400], "forward": {"rev-vdW-DF2_zero_point_change_to_the_top_eV": -0.2, "rev-vdW-DF2_prefactor_over_the_top_at_300_°C_per_s": "4.9e+12", "log10_rate_constant_per_s": {"rev-vdW-DF2": [5.1, 6.5, 7.5], "r²SCAN+rVV10": [4.1, 5.6, 6.8], "optB88-vdW": [4.3, 5.8, 6.9], "RPBE": [3.3, 5.0, 6.2], "range": [1.8, 1.5, 1.3], "range_without_RPBE": [1.0, 0.9, 0.7]}}, "backward": {"rev-vdW-DF2_zero_point_change_to_the_top_eV": -0.06, "rev-vdW-DF2_prefactor_over_the_top_at_300_°C_per_s": "1.8e+12", "log10_rate_constant_per_s": {"rev-vdW-DF2": [5.9, 7.0, 7.8], "r²SCAN+rVV10": [4.7, 6.1, 7.0], "optB88-vdW": [5.2, 6.5, 7.4], "RPBE": [5.0, 6.3, 7.2], "range": [1.2, 0.9, 0.8], "range_without_RPBE": [1.2, 0.9, 0.8]}}, "from_the_gas": {"about": "Of an ideal gas that is trapped at every collision, and then either leaves or takes this step, on 15 sites a nm².", "collisions_per_site_and_s_at_10_Pa": [9900.0, 9000.0, 8300.0], "log10_chance_per_collision": {"rev-vdW-DF2": [-0.1, -0.5, -0.9], "r²SCAN+rVV10": [0.0, -0.1, -0.3], "optB88-vdW": [-0.4, -1.0, -1.5], "RPBE": [-10.8, -9.7, -8.9], "range": [10.8, 9.6, 8.6], "range_without_RPBE": [0.4, 0.9, 1.2]}}}, "in_rev-vdW-DF2": {"apart": {"CpH*": "C to 1 Si (×2)", "(Cp)*": "C to 1 Si (×2)", "H*": "H to 1 Mo and 1 Si"}, "along_the_path": {"before": {"eV_against_the_top_on_the_structures_mesh": -0.88, "parting_C7–H8_Å": 1.11, "bonded": "C to 1 Si (×2)"}, "top": {"eV_against_the_top_on_the_structures_mesh": 0.0, "parting_C7–H8_Å": 1.67, "bonded": "C to 1 Si (×2); H to 1 Mo"}, "after": {"eV_against_the_top_on_the_structures_mesh": -0.35, "parting_C7–H8_Å": 2.76, "bonded": "C to 1 Si (×2); H to 1 Mo and 1 Si"}}, "at_the_top": {"bonds_to_the_slab_Å": {"C1–Si(s)": [1.98], "H8–Mo(s)": [1.89], "C10–Si(s)": [1.99]}, "own_bonds_Å": {"C1–C3": 1.47, "C3–C5": 1.38, "C5–C7": 1.42, "C1–C10": 1.54, "C7–C10": 1.48}, "bader_charge_e": -1.07, "bader_charges_e": {"C1": -0.53, "C3": -0.04, "C5": -0.01, "C7": -0.04, "C10": -0.52}, "work_function_eV": {"clean": 5.07, "with_it": 4.22}, "d_band_centre_of_the_bonded_atoms_when_clean_eV": -0.1, "largest_move_of_a_slab_atom_Å": 0.27, "wavenumbers_cm-1": "759i 89 111 170 197 277 372 522 606 714 752 768 793 825 874 887 939 951 976 1023 1050 1089 1127 1177 1219 1296 1379 1470 2970 2993 3098 3104 3127", "structure_Å": "C1 0.00 0.00 1.79; H2 0.29 0.93 2.30; C3 -1.21 -0.66 2.31; H4 -2.16 -0.15 2.44; C5 -0.98 -2.00 2.52; H6 -1.73 -2.72 2.86; C7 0.35 -2.34 2.14; H8 0.04 -2.94 0.62; H9 0.86 -3.26 2.42; C10 1.08 -1.10 1.78; H11 1.95 -0.87 2.41; Si(s) -0.31 0.54 -0.09; Mo(s) 0.48 -3.46 -1.15; Si(s) 1.78 -1.44 -0.05"}}, "notes": ["No barrier was sought between the gas and its adsorbed state."], "run_times": ["a search for a fragment's poses with the learned potential PET-MAD (71 atoms): 563 s on 16 vCPUs (Intel Xeon).", "a search for a step's saddles with the learned potential PET-MAD (71 atoms): 538 s on 16 vCPUs (Intel Xeon).", "rev-vdW-DF2 search for a saddle and its ends in our DFT code, with the learned potential PET-MAD choosing the steps (71 atoms): 550 s on 16 vCPUs (Intel Xeon).", "rev-vdW-DF2 relaxation of a slab in our DFT code (60 atoms): 35 s on 16 vCPUs (Intel Xeon).", "rev-vdW-DF2 single point on a slab in our DFT code, with a search for lower electronic states, 3 runs (60 to 71 atoms): 17 to 431 s each on 16 vCPUs (AMD EPYC, Intel Xeon).", "r²SCAN+rVV10 single point on a slab in our DFT code, with a search for lower electronic states, 2 runs (60 to 71 atoms): 61 to 96 s each on 16 vCPUs (AMD EPYC, Intel Xeon).", "optB88-vdW single point on a slab in our DFT code, with a search for lower electronic states, 2 runs (60 to 71 atoms): 23 to 101 s each on 16 vCPUs (AMD EPYC, Intel Xeon).", "RPBE single point on a slab in our DFT code, with a search for lower electronic states, 2 runs (60 to 71 atoms): 34 to 80 s each on 16 vCPUs (Intel Xeon).", "searches for saddles and their ends with a learned potential, and not DFT (71 atoms): 23 s on one shared H100.", "rev-vdW-DF2 force constants of an adsorbate by finite differences in our DFT code, 2 runs (71 atoms): 343 to 925 s each on 16 vCPUs (Intel Xeon)."]}